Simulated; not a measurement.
{"formula": "Sc2CoGa", "space_group": "P4/mmm", "property": "magnetic ground state among collinear orders", "method": {"name": "r²SCAN", "program": "dft", "known_error": "On metals of V to Ni other than oxides and halides in our tests, it told rightly whether a magnet has a net moment or is an antiferromagnet in 82 of 96, made strong magnets' net moments 14% too large on average, and gave moments to 13 of 22 that have no magnetic order. Its competing phases and elements may have used any of our builds. Put on one zero, their energies agreed within 0.13 meV per atom in nine of ten, but about one magnetic run in fifty ended in another state."}, "notes": ["The moments are spins alone, and a site's is that within a sphere whose radius is about 0.4 of its atom's shortest bond.", "Plain r²SCAN's moments in the antiferromagnetic metals that we tested were about right where the measured ones are large, but 1 to 2 μB too high where those are about 2 μB or less. Plain r²SCAN also gives moments, small or large, to many metals that have no magnetic order."], "caution": "Some of these results are doubtful; see the notes after them.", "values": {"magnetic_order": "antiferromagnetic", "kind_of_order_is_decided_in_this_method": true, "net_moment_μB_per_formula_unit": 0.0, "site_moments_μB": {"Sc": [0.14, -0.14], "Co": [1.49, -1.49]}, "list_of_orders": [{"order": "the ground state's order (spins opposed in none of the Co–Co pairs at 3.24 Å, none at 4.58 Å and all at 6.58 Å)", "energy_meV_per_magnetic_atom": -32}, {"order": "parallel spins", "energy_meV_per_magnetic_atom": 0}, {"order": "spins opposed in half of the Co–Co pairs at 3.24 Å, all at 4.58 Å and all at 6.58 Å", "energy_meV_per_magnetic_atom": 76}, {"order": "spins opposed in half of the Co–Co pairs at 3.24 Å, all at 4.58 Å and none at 6.58 Å", "energy_meV_per_magnetic_atom": 107}, {"order": "spins opposed in all of the Co–Co pairs at 3.24 Å, none at 4.58 Å and all at 6.58 Å", "energy_meV_per_magnetic_atom": 145}]}, "structure": {"cell": {"a": 3.247, "c": 6.553}, "sites": [["Sc", "2g", 0, 0, 0.2312], ["Co", "1c", 0.5, 0.5, 0], ["Ga", "1d", 0.5, 0.5, 0.5]], "relaxed_in": "r²SCAN", "starting_structure": "a calculated one from the Alexandria database"}, "ground_state": {"method": "r²SCAN", "program": "dft", "energy_above_hull_meV_per_atom": 0}, "notes_on_the_results": {"notes": ["By their coarse meshes of k-points, the list's energies can be several meV off.", "Spins are parallel out to 6.49 Å, and opposed in all of the Co–Co pairs at 6.55 Å and in none at 7.26 Å. The spins form alternating (001) layers, 6.6 Å apart.", "This is the lowest state found from eight collinear starts. The list's distances and energies, per Co, are from rougher runs with fewer k-points, on the structure relaxed from parallel spins. With the two compared states relaxed and with the full k-points, this state lies 30 meV per Co below parallel spins. The list leaves out further states, from +145 up."]}}